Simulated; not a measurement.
{"formula": "YCuZnP2", "space_group": "P3m1", "property": "band gap", "method": {"name": "HSE06, without phonons or spin–orbit coupling, but for the values that name the coupling", "program": "dft", "known_error": "In our tests on 80 compounds of Cu or Ag, HSE06 missed the measured gap by 0.35 eV on average, and was usually too narrow."}, "values": {"band_gap_eV": 0.49, "gap_type": "indirect", "valence_top_at": "Γ", "conduction_bottom_at": "L", "least_direct_gap_eV": 1.4, "least_direct_gap_at": "Γ", "band_gap_with_spin_orbit_eV": 0.49}, "structure": {"cell": {"a": 3.954, "c": 6.54}, "sites": [["Y", "1a", 0, 0, 0], ["Cu", "1b", "1/3", "2/3", 0.3443], ["Zn", "1c", "2/3", "1/3", 0.6078], ["P", "1b", "1/3", "2/3", 0.7277], ["P", "1c", "2/3", "1/3", 0.2415]], "relaxed_in": "r²SCAN", "starting_structure": "a calculated one from the Materials Project"}, "ground_state": {"method": "r²SCAN", "program": "dft", "energy_above_hull_meV_per_atom": 0, "band_gap_eV": 0.18, "magnetic_order": "none"}, "notes_on_the_results": {"notes": ["Spin–orbit coupling doesn't change the gap in r²SCAN on this structure, and so is taken not to change HSE06's."]}, "run_times": {"this_property": ["HSE06 single point with band energies (5 atoms, 196 k-points, bands at 2 k-points): 16 s on 16 vCPUs (AMD EPYC).", "r²SCAN+SOC single point with band energies (5 atoms, 196 k-points, with a search for the band edges over many further k-points): 9 s on 16 vCPUs (AMD EPYC).", "Together these used 6.7 vCPU-minutes.", "Of these, the runs added for a study of the band edges with spin–orbit coupling (methods run: r²SCAN+SOC) used 2.4 vCPU-minutes.", "A calculation may also rest on runs that weren't added for it."]}}